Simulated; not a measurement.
{"formula": "CuRuO3", "space_group": "Im-3", "property": "Mössbauer parameters", "of": {"nucleus": "99Ru"}, "method": {"name": "r²SCAN", "program": "dft", "known_error": "In our tests its isomer shifts missed 11 measured ones by 0.06 mm/s on average, of a range of 1.9."}, "notes": ["The parameters are for atoms at rest. Velocities are for the γ ray of 89.4 keV. They are calculated without the U, on the structure and in the magnetic order that r²SCAN+U gave. The coupling is eQVzz, for the excited level's tabulated quadrupole moment Q of +231 mb (Stone, IAEA, INDC(NDS)-0833, 2021).", "The hyperfine field rests on the calculated magnetic order, leaves out its orbital and dipolar parts, which can be as large, and isn't given as a value. In our tests on two oxides, with parallel spins, it was 0.9 and 2.9 times the measured one.", "The isomer shift is against Ru metal, from the density at the nucleus by a straight line that is fitted to the measured shifts of 11 sites. Four of those are complex ions, which we calculated in salts of our own choice. We haven't compared this nucleus's calculated couplings with measured ones.", "The gradients are those of the magnetic state, whose order, uneven filling of the orbitals or slight distortion can give a site a gradient or an asymmetry that the structure's symmetry forbids.", "The gradient at Ru depends on how its open d shell is filled, which spin–orbit coupling, left out here, can change. In our tests on four salts of Fe with nearly degenerate d orbitals, the splittings were mostly 1.6 to 3 times too large.", "The remaining notes are on the crystal's structure and ground state.", "r²SCAN+U can choose the wrong magnetic order, or give one to a crystal that really has none."], "caution": "Some of these results are doubtful; see the notes after them.", "structure": {"cell": {"a": 7.389}, "sites": [["Cu", "2a", 0, 0, 0], ["Cu", "6b", 0, 0.5, 0.5], ["Ru", "8c", 0.25, 0.25, 0.25], ["O", "24g", 0, 0.1769, 0.3094]], "relaxed_in": "r²SCAN+U (U = 3 eV on Cu)", "starting_structure": "a calculated one from the Open Quantum Materials Database"}, "values": {"sites": {"Ru": {"isomer_shift_mm_per_s": -0.29, "quadrupole_coupling_mm_per_s": -0.04, "Vzz_1e21_V_per_m2": -0.47, "asymmetry": 0, "Vzz_axis": "along ⟨111⟩", "contact_hyperfine_field_T": null}}}, "ground_state": {"method": "r²SCAN+U", "program": "dft", "energy_above_hull_meV_per_atom": 89, "magnetic_order": "ferrimagnetic"}, "notes_on_the_results": {"notes": ["At Ru, a coarser mesh of k-points changes the quadrupole coupling by 0.01 mm/s.", "At Ru the calculation gives a contact hyperfine field of −27.4 T, counted as positive along the crystal's net spin moment.", "By Löwdin's projections, Ru's d orbitals hold 6.23 electrons, and dxy + dx²−y² − (dxz + dyz)/2 − dz² is +0.01, with z along the axis of Vzz. These counts move charge from anions to cations, so they compare only between sites with like neighbours, and to about 0.03 electron. A positive imbalance makes Vzz more positive, but uneven p orbitals, which aren't counted, often outweigh it.", "The remaining notes are on the crystal's structure and ground state.", "The electrons with a U may settle in several states, and this is the lowest that a search found in this cell.", "The crystal comes out as a metal with its U, which suits insulators: a U favours moments, and an order of charges or orbitals that would open a gap can be missed.", "The ground state leaves out spin–orbit coupling, which is strong on Ru, and can change or remove the moments, and with them the order and any gap."]}, "run_times": {"this_property": ["r²SCAN single point (20 atoms, 4×4×4 k-mesh, spin-polarised): 26 s on 4 vCPUs (AMD EPYC).", "r²SCAN single point, 2 runs (20 atoms, 8×8×8 k-mesh, spin-polarised): 21 to 24 s each on 16 vCPUs (AMD EPYC).", "r²SCAN single point with electric field gradients, 2 runs (20 atoms, spin-polarised): 20 s (8×8×8 k-mesh) and 33 s (864 k-points) on 16 vCPUs (AMD EPYC).", "Together these used 28 vCPU-minutes."]}}